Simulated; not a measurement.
{"formula": "Ta3NbC2As2", "space_group": "P3m1", "property": "optical response and colour of a metal", "method": {"name": "r²SCAN", "program": "dft", "known_error": "In our tests on 21 metals, its reflectance near 633 nm missed the measured one by 4 percentage points in the median, but by 19 to 28 in copper, TiN and AuAl₂, and in an earlier test by 38 in VN."}, "notes": ["The spectrum is that of independent particles, without local fields or spin–orbit coupling. The free electrons' damping isn't calculated, but taken as 0.1 eV. The transitions between bands are smeared by 0.1 eV, and their lifetimes, which would smooth peaks and dips, are left out.", "A reflectance is a flat surface's at normal incidence, and the colour is that of its mirror reflection in daylight. They and ε are means over polarisations. The film is free-standing and has that mean ε, and the sunlight is AM1.5G. The sphere is far smaller than the wavelength, and a value for a range is a mean over photon energy.", "The lowest plasmon is taken as the first energy at which ε₁ rises through zero with an ε₂ under 2, or under 5 if that zero is sharp. The strongest peak of energy loss can lie far higher. Over 8 eV ε₁ often grazes zero, so the plasmon can be many eV wide, and another zero could have counted. Its energy hasn't been tested against measurement."], "values": {"unscreened_plasma_energy_of_free_electrons_eV": 5.27, "least_unscreened_plasma_energy_over_polarisations_eV": 5.11, "polarisation_of_plasmon_and_onset": "none, as they are those of the mean ε", "lowest_plasmon_eV": 22.18, "interband_onset_eV": null, "reflectance_percent": {"450 nm": 46, "550 nm": 52, "633 nm": 55, "650 nm": 55}, "permittivity_at_633_nm": {"ε1": -0.53, "ε2": 23}, "interband_ε2": {"0.5 eV": 14, "0.75 eV": 21, "1 eV": 35, "1.25 eV": 35, "1.5 eV": 27, "2 eV": 22, "3 eV": 14, "5 eV": 12}, "plasmonic_quality_−ε1/ε2_at_633_nm": 0.02, "colour_CIELAB": {"L*": 78, "a*": 0, "b*": 7, "C*": 7}, "sunlight_absorbed_by_an_opaque_piece_percent": 43, "daylight_through_a_10_nm_film_percent": 24, "width_of_hyperbolic_range_eV": 0.0, "absorption_of_a_small_sphere_in_water_um2_per_um3": {"400 to 700 nm": 14, "700 to 1350 nm": 4.8}, "mean_interband_ε2_from_800_to_2500_nm": 28}, "structure": {"cell": {"a": 3.337, "c": 11.816}, "sites": [["Ta", "1a", 0, 0, 0], ["Ta", "1a", 0, 0, 0.3117], ["Ta", "1b", "1/3", "2/3", 0.4996], ["Nb", "1b", "1/3", "2/3", 0.8119], ["C", "1c", "2/3", "1/3", 0.4056], ["C", "1c", "2/3", "1/3", 0.9085], ["As", "1a", 0, 0, 0.6547], ["As", "1b", "1/3", "2/3", 0.1561]], "relaxed_in": "r²SCAN", "starting_structure": "a calculated one from the Open Quantum Materials Database"}, "ground_state": {"method": "r²SCAN", "program": "dft", "energy_above_hull_meV_per_atom": 14, "magnetic_order": "none"}, "notes_on_the_results": {"notes": ["The free electrons' plasma energy is 5.27 eV (5.1 across c and 5.6 along c). The mean ε₁ first rises through zero at 0.83 eV, but with an ε₂ of 29 that is too damped to count as a plasmon. The lowest zero that is sharp, or has little loss, is the plasmon at 22.18 eV.", "Up to 8 eV, the mean ε₂ of the transitions between bands has a local peak of 39 at 1.1 eV. It is already over 1 at 0.3 eV, the lowest energy that is looked at, so no onset is given. A clear window, in which it stays under 1 just above the plasmon, is looked for only where the plasmon lies under 5 eV.", "At 633 nm, by axis, ε is 2.1 + 19i across c and −5.9 + 30i along c. Depending on the polarisation, it reflects 51% across c and 63% along c, a contrast of 12 points.", "The absorption of a small sphere of it in water has no strong, clear peak between 0.5 and 5 eV, but rises to 43 μm² per μm³ by 5 eV. The sphere's plasmon needs ε₁ near −3.5 and a small ε₂.", "From 1.14 eV to 2.83 eV, ε₁ is negative for one polarisation and positive for another, and that is the widest of several such stretches. But to count as hyperbolic it has to be larger in size than ε₂ in both, and no such range is 0.05 eV wide. Within that stretch it comes nearest at 1.40 eV, where ε is −6.9 + 28i across c and 7.1 + 37i along c."]}, "run_times": {"this_property": ["r²SCAN single point with independent-particle optics (8 atoms, 676 k-points, 104 bands, k·p interpolation between the k-points): 82 s on 4 vCPUs (AMD EPYC)."]}}